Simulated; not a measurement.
{"formula": "CuPO3F·2H2O", "space_group": "P2_1/c", "property": "altermagnetism and spin splitting", "method": {"name": "r²SCAN+U+rVV10 (U = 3 eV on Cu)", "program": "dft", "known_error": "Its classing of a given order agreed with a second analysis for all 137 antiferromagnets in our tests, so it is as sure as the calculated order and structure."}, "notes": ["In the calculated order, spins are opposed in all of the Cu–Cu pairs at 3.23 Å and in none at 4.65 Å. The real crystal's pattern can be another.", "The remaining notes are on the crystal's structure and ground state.", "In our tests on ten oxides and oxychlorides of divalent Cu, the gap in r²SCAN with a U missed measured ones by 0.4 eV on average, and was from 1.0 too narrow to 0.4 too wide.", "r²SCAN+U+rVV10 can choose the wrong magnetic order, or give one to a crystal that really has none."], "values": {"is_altermagnet": false, "largest_spin_moment_within_a_sphere_μB": 0.76, "best_other_order_less_best_altermagnet_meV_per_magnetic_atom": -3.0}, "structure": {"cell": {"a": 7.501, "b": 7.678, "c": 9.071, "beta": 113.14}, "sites": [["Cu", "4e", 0.1124, 0.1842, 0.0482], ["H", "4e", 0.3088, 0.7376, 0.0253], ["H", "4e", 0.4111, -0.0075, 0.1159], ["H", "4e", 0.4442, 0.1715, 0.0417], ["H", "4e", 0.4971, 0.7197, 0.1841], ["P", "4e", 0.0456, 0.5052, 0.816], ["O", "4e", 0.0749, 0.5211, 0.6593], ["O", "4e", 0.0807, 0.676, 0.9068], ["O", "4e", 0.1581, 0.1464, 0.4134], ["O", "4e", 0.3914, 0.1213, 0.1169], ["O", "4e", 0.4387, 0.713, 0.585], ["F", "4e", 0.177, 0.5319, 0.2353]], "relaxed_in": "r²SCAN+U+rVV10 (U = 3 eV on Cu)", "starting_structure": "a measured one from the Crystallography Open Database"}, "ground_state": {"method": "r²SCAN+U+rVV10", "program": "dft", "energy_above_hull_meV_per_atom": 0, "magnetic_order": "antiferromagnetic"}, "notes_on_the_results": {"notes": ["It isn't an altermagnet, since an inversion takes one spin's atoms to the other's, which makes the two spins' bands the same at every k-point. Of the orders that were searched, the best altermagnet lies 3 meV per Cu higher. That compares the best order of each sort on the structure and k-points of the search's rougher runs, and so leaves out what each gains by relaxing."]}}